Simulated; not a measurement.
{"formula": "BaCeO3", "space_group": "Pnma", "property": "infrared spectrum", "method": {"name": "r²SCAN, from the harmonic vibrations at Γ and the Born charges", "program": "dft", "known_error": "In our tests of r²SCAN on 200 measured infrared and Raman lines of 41 crystals, half of the frequencies were within 1.6% and nine in ten within 7%, soft ones worst, but no intensity was compared with a measurement."}, "notes": ["By symmetry, the optical modes are 7Ag + 5B1g + 7B2g + 5B3g, seen in Raman spectra alone; 9B1u + 7B2u + 9B3u, seen in infrared spectra alone; and 8Au, seen in neither.", "Only a few kinds of bond are examined in naming a mode's motion, so it may also stretch others.", "The lines are at their harmonic, transverse frequencies. Stability away from Γ wasn't calculated. Intensities are areas, averaged over directions and for a mole of the formula as it's written. A relative one has the largest as 100, and is null where symmetry forbids the line. Brackets give the direction of the field that is absorbed. Only the main shares of the kinetic energy are given.", "The remaining notes are on the crystal's structure and ground state.", "The gap in r²SCAN is typically 20 to 30% too narrow, by our tests."], "caution": "Some of these results are doubtful; see the notes after them.", "values": {"infrared_active_lines": 25, "strongest_line_cm-1": 363, "its_intensity_km_per_mol": 1111, "total_intensity_km_per_mol": 6118, "highest_polar_longitudinal_frequency_cm-1": 589, "lines": [{"frequency_cm-1": 56, "symmetry": "Ag", "relative_intensity": null, "raman_active": true, "kinetic_energy": "Ba 61%, O 39%"}, {"frequency_cm-1": 70, "symmetry": "B1u (∥ c)", "relative_intensity": 0, "raman_active": false, "kinetic_energy": "Ba 87%"}, {"frequency_cm-1": 70, "symmetry": "Au", "relative_intensity": null, "raman_active": false, "kinetic_energy": "Ba 72%, Ce 18%"}, {"frequency_cm-1": 80, "symmetry": "B3u (∥ a)", "relative_intensity": 1, "raman_active": false, "kinetic_energy": "Ba 79%, Ce 16%"}, {"frequency_cm-1": 85, "symmetry": "B2g", "relative_intensity": null, "raman_active": true, "kinetic_energy": "Ba 96%"}, {"frequency_cm-1": 86, "symmetry": "Ag", "relative_intensity": null, "raman_active": true, "kinetic_energy": "Ba 77%, O 23%"}, {"frequency_cm-1": 88, "symmetry": "B1g", "relative_intensity": null, "raman_active": true, "kinetic_energy": "O 98%"}, {"frequency_cm-1": 91, "symmetry": "B2u (∥ b)", "relative_intensity": 4, "raman_active": false, "kinetic_energy": "Ce 62%, O 29%"}, {"frequency_cm-1": 93, "symmetry": "B2g", "relative_intensity": null, "raman_active": true, "kinetic_energy": "Ba 86%"}, {"frequency_cm-1": 93, "symmetry": "B3g", "relative_intensity": null, "raman_active": true, "kinetic_energy": "Ba 96%"}, {"frequency_cm-1": 100, "symmetry": "Au", "relative_intensity": null, "raman_active": false, "kinetic_energy": "Ce 61%, Ba 26%"}, {"frequency_cm-1": 102, "symmetry": "B3u (∥ a)", "relative_intensity": 13, "raman_active": false, "kinetic_energy": "Ba 55%, O 23%, Ce 22%"}, {"frequency_cm-1": 107, "symmetry": "B2u (∥ b)", "relative_intensity": 8, "raman_active": false, "kinetic_energy": "Ba 43%, Ce 43%"}, {"frequency_cm-1": 108, "symmetry": "B1g", "relative_intensity": null, "raman_active": true, "kinetic_energy": "Ba 94%"}, {"frequency_cm-1": 114, "symmetry": "B2g", "relative_intensity": null, "raman_active": true, "kinetic_energy": "O 85%, Ba 15%"}, {"frequency_cm-1": 114, "symmetry": "Au", "relative_intensity": null, "raman_active": false, "kinetic_energy": "Ce 96%"}, {"frequency_cm-1": 116, "symmetry": "B1u (∥ c)", "relative_intensity": 10, "raman_active": false, "kinetic_energy": "Ba 52%, Ce 27%, O 21%"}, {"frequency_cm-1": 128, "symmetry": "Ag", "relative_intensity": null, "raman_active": true, "kinetic_energy": "Ba 59%, O 41%"}, {"frequency_cm-1": 153, "symmetry": "B3u (∥ a)", "relative_intensity": 1, "raman_active": false, "kinetic_energy": "O 54%, Ce 45%"}, {"frequency_cm-1": 154, "symmetry": "B1u (∥ c)", "relative_intensity": 1, "raman_active": false, "kinetic_energy": "O 62%, Ce 34%"}, {"frequency_cm-1": 174, "symmetry": "B3u (∥ a)", "relative_intensity": 9, "raman_active": false, "kinetic_energy": "O 68%, Ce 29%"}, {"frequency_cm-1": 176, "symmetry": "Au", "relative_intensity": null, "raman_active": false, "kinetic_energy": "O 89%"}, {"frequency_cm-1": 182, "symmetry": "B2u (∥ b)", "relative_intensity": 39, "raman_active": false, "kinetic_energy": "O 52%, Ce 46%"}, {"frequency_cm-1": 187, "symmetry": "B1u (∥ c)", "relative_intensity": 38, "raman_active": false, "kinetic_energy": "Ce 50%, O 49%"}, {"frequency_cm-1": 188, "symmetry": "Ag", "relative_intensity": null, "raman_active": true, "kinetic_energy": "O 99%"}, {"frequency_cm-1": 197, "symmetry": "Au", "relative_intensity": null, "raman_active": false, "kinetic_energy": "Ce 66%, O 33%"}, {"frequency_cm-1": 198, "symmetry": "B3u (∥ a)", "relative_intensity": 18, "raman_active": false, "kinetic_energy": "Ce 44%, O 43%"}, {"frequency_cm-1": 200, "symmetry": "B2u (∥ b)", "relative_intensity": 3, "raman_active": false, "kinetic_energy": "Ce 53%, O 44%"}, {"frequency_cm-1": 206, "symmetry": "B3u (∥ a)", "relative_intensity": 35, "raman_active": false, "kinetic_energy": "O 55%, Ce 41%"}, {"frequency_cm-1": 206, "symmetry": "B1u (∥ c)", "relative_intensity": 0, "raman_active": false, "kinetic_energy": "Ce 52%, O 46%"}, {"frequency_cm-1": 214, "symmetry": "B3g", "relative_intensity": null, "raman_active": true, "kinetic_energy": "O 97%"}, {"frequency_cm-1": 231, "symmetry": "Ag", "relative_intensity": null, "raman_active": true, "kinetic_energy": "O 99%"}, {"frequency_cm-1": 234, "symmetry": "B1g", "relative_intensity": null, "raman_active": true, "kinetic_energy": "O 96%"}, {"frequency_cm-1": 243, "symmetry": "Au", "relative_intensity": null, "raman_active": false, "kinetic_energy": "O 58%, Ce 41%"}, {"frequency_cm-1": 247, "symmetry": "B2g", "relative_intensity": null, "raman_active": true, "kinetic_energy": "O 99%"}, {"frequency_cm-1": 250, "symmetry": "B2u (∥ b)", "relative_intensity": 38, "raman_active": false, "kinetic_energy": "O 53%, Ce 47%"}, {"frequency_cm-1": 257, "symmetry": "B1u (∥ c)", "relative_intensity": 43, "raman_active": false, "kinetic_energy": "O 64%, Ce 32%"}, {"frequency_cm-1": 264, "symmetry": "B1u (∥ c)", "relative_intensity": 14, "raman_active": false, "kinetic_energy": "O 48%, Ce 48%"}, {"frequency_cm-1": 272, "symmetry": "B1u (∥ c)", "relative_intensity": 0, "raman_active": false, "kinetic_energy": "O 95%"}, {"frequency_cm-1": 292, "symmetry": "B3u (∥ a)", "relative_intensity": 0, "raman_active": false, "kinetic_energy": "O 66%, Ce 32%"}, {"frequency_cm-1": 294, "symmetry": "B2g", "relative_intensity": null, "raman_active": true, "kinetic_energy": "O 98%"}, {"frequency_cm-1": 303, "symmetry": "B3g", "relative_intensity": null, "raman_active": true, "kinetic_energy": "O 99%"}, {"frequency_cm-1": 315, "symmetry": "Ag", "relative_intensity": null, "raman_active": true, "kinetic_energy": "O 99%"}, {"frequency_cm-1": 318, "symmetry": "B3g", "relative_intensity": null, "raman_active": true, "kinetic_energy": "O 100%", "motion": "stretches Ce–O"}, {"frequency_cm-1": 324, "symmetry": "B1g", "relative_intensity": null, "raman_active": true, "kinetic_energy": "O 100%", "motion": "stretches Ce–O"}, {"frequency_cm-1": 333, "symmetry": "Ag", "relative_intensity": null, "raman_active": true, "kinetic_energy": "O 100%", "motion": "stretches Ce–O"}, {"frequency_cm-1": 350, "symmetry": "Au", "relative_intensity": null, "raman_active": false, "kinetic_energy": "O 96%", "motion": "stretches Ce–O"}, {"frequency_cm-1": 359, "symmetry": "B2u (∥ b)", "relative_intensity": 33, "raman_active": false, "kinetic_energy": "O 97%", "motion": "stretches Ce–O"}, {"frequency_cm-1": 363, "symmetry": "B2g", "relative_intensity": null, "raman_active": true, "kinetic_energy": "O 100%"}, {"frequency_cm-1": 363, "symmetry": "B3u (∥ a)", "relative_intensity": 100, "raman_active": false, "kinetic_energy": "O 95%", "motion": "stretches Ce–O"}, {"frequency_cm-1": 364, "symmetry": "B2u (∥ b)", "relative_intensity": 56, "raman_active": false, "kinetic_energy": "O 97%", "motion": "stretches Ce–O"}, {"frequency_cm-1": 370, "symmetry": "B3u (∥ a)", "relative_intensity": 5, "raman_active": false, "kinetic_energy": "O 78%, Ce 22%"}, {"frequency_cm-1": 371, "symmetry": "Au", "relative_intensity": null, "raman_active": false, "kinetic_energy": "O 97%", "motion": "stretches Ce–O"}, {"frequency_cm-1": 379, "symmetry": "B1u (∥ c)", "relative_intensity": 82, "raman_active": false, "kinetic_energy": "O 98%", "motion": "stretches Ce–O"}, {"frequency_cm-1": 587, "symmetry": "B1g", "relative_intensity": null, "raman_active": true, "kinetic_energy": "O 99%", "motion": "stretches Ce–O"}, {"frequency_cm-1": 647, "symmetry": "B2g", "relative_intensity": null, "raman_active": true, "kinetic_energy": "O 100%", "motion": "stretches Ce–O"}, {"frequency_cm-1": 672, "symmetry": "B3g", "relative_intensity": null, "raman_active": true, "kinetic_energy": "O 100%", "motion": "stretches Ce–O"}]}, "structure": {"cell": {"a": 6.238, "b": 8.799, "c": 6.249}, "sites": [["Ba", "4c", 0.0228, 0.25, 0.4927], ["Ce", "4a", 0, 0, 0], ["O", "4c", 0.4827, 0.25, 0.5789], ["O", "8d", 0.2215, 0.5427, 0.7224]], "relaxed_in": "r²SCAN", "starting_structure": "a measured one from the Crystallography Open Database"}, "ground_state": {"method": "r²SCAN", "program": "dft", "energy_above_hull_meV_per_atom": 0, "magnetic_order": "none"}, "notes_on_the_results": {"notes": ["The second strongest line, at 379 cm⁻¹, is 82% as strong as the strongest, so a small error could make them change places.", "The Born charges, as means over directions and each element's atoms, are 2.65 for Ba, 5.65 for Ce and −2.77 for O. A line's dipole needn't follow from the mean Born charges, since their principal values run from −4.79 to −1.61 for O."]}, "run_times": {"this_property": ["r²SCAN DFPT Γ-point phonons, permittivity and Born charges with their ground state (20 atoms, 54 k-points, 96-point k-mesh for the field's response in a reduced basis): 17 min on 16 vCPUs (Intel Xeon Platinum 8375C)."]}}